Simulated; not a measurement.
{"formula": "Sb2S3", "space_group": "Pnma", "property": "point defect", "of": {"defect": "Cr on Sb's site", "site": ["Sb", "4c", 0.3526, 0.25, 0.965]}, "method": {"name": "r²SCAN+rVV10 supercell at one k-point, searched from several starting structures in PBEsol, corrected for its size, and set against HSE06's band edges, with the energies of the states that are stable or nearly so from a larger supercell of 120 atoms", "program": "VASP 6.6.1, with our DFT code for the band edges and the permittivity, and pydefect 0.10.1 for the correction", "known_error": "Twenty-nine levels of Ti to Cu, nearly all in tetrahedral semiconductors, were 0.2 eV from measured ones on average, but both in gaps of over 3.5 eV were 0.8 too high; formation energies were 0.5 eV off for Schottky and Frenkel pairs, nearly all in halides, and a like calculation of neutral oxygen vacancies was 0.8 eV off; those tests had no larger supercell."}, "notes": ["The remaining notes are on the crystal's structure and ground state.", "The gap in r²SCAN+rVV10 is typically 20 to 30% too narrow, by our tests."], "caution": "Some of these results are doubtful; see the notes after them.", "values": {"host_band_gap_eV": 1.82, "stable_charges": [0, -1], "transition_levels": [{"charges": "0/-1", "above_valence_band_eV": 1.37, "below_conduction_band_eV": 0.45}], "formation_energy_with_fermi_level_at_valence_band_top_eV": {"+3": 0.87, "+2": 1.0, "+1": 0.91, "0": 0.86, "-1": 2.23}, "formation_energy_with_fermi_level_in_mid_gap_eV": 0.86, "growth_for_these_energies": {"favours_the_defect": "most", "chemical_potentials_from_elements_at_0_K_eV": {"Cr": -1.96, "Sb": 0.0}, "in_equilibrium_with": ["solid CrSbS₃ from the Materials Project"]}, "unpaired_electrons": {"0": 3, "-1": 4}, "capture_of_a_carrier": {"charge_before": -1, "captures": "hole", "zero_phonon_line_eV": 1.37, "relaxation_energy_eV": 0.52, "mean_phonon_energy_meV": 28, "huang_rhys_factor": 18.7, "classical_barrier_to_nonradiative_capture_eV": 0.34, "emission_peak_if_radiative_eV": 0.85, "emission_width_at_300_K_eV": 0.41}}, "structure": {"cell": {"a": 11.479, "b": 3.842, "c": 11.215}, "sites": [["Sb", "4c", 0.0289, 0.25, 0.1732], ["Sb", "4c", 0.3526, 0.25, 0.965], ["S", "4c", 0.0496, 0.25, 0.6223], ["S", "4c", 0.2045, 0.25, 0.3091], ["S", "4c", 0.376, 0.25, 0.5608]], "relaxed_in": "r²SCAN+rVV10", "starting_structure": "a calculated one from the Materials Project"}, "ground_state": {"method": "r²SCAN+rVV10", "program": "our DFT code", "energy_above_hull_meV_per_atom": 0, "magnetic_order": "none"}, "notes_on_the_results": {"notes": ["Charges from +3 to −1 were calculated, in a supercell of 60 atoms whose images lie 11.2 Å apart. There, at one mean-value k-point, away from Γ, VASP relaxed 73 defect structures with PBEsol, and then, with r²SCAN+rVV10, the best at each charge that the defect held. A relaxation stops, often at its first step in the second functional, once it is predicted to gain under 4 meV more in the first or 8 meV in the second, and that gain is counted. One that runs out of steps may have up to 50 meV left. The size correction (after Kumagai and Oba) uses a static permittivity of 11 to 123 by axis. Each of two sites of Sb had its own search through the charges. The numbers here are for the site Sb2, on which the defect costs least in r²SCAN+rVV10, to within 0.05 eV, at a charge of 0.", "Aligned by the mean electrostatic potential, HSE06's valence-band top lies 0.21 eV below r²SCAN+rVV10's, and its conduction-band bottom 0.17 eV above r²SCAN+rVV10's, whose gap is 1.45 eV with the supercell's settings. These values leave out spin–orbit coupling, which narrows the ground state's gap by 0.05 eV. Unless it is said below, a deep level stays put while those edges move, so its depth changes by that edge's shift.", "With r²SCAN+rVV10, VASP also relaxed the states that are stable or nearly so in a larger supercell, of 120 atoms whose images lie 16.0 Å apart, and corrected them likewise. That changed their energies by −0.08 eV at +3, −0.02 eV at +2, −0.06 eV at +1, −0.04 eV at 0 and 0.00 eV at −1. The results include those changes, while the structures, the relaxation that follows a capture and any other state's energy are the first cell's. Counting from the valence-band top, the first cell alone gave (0/−1) at 1.33 eV.", "No positive state was found to be stable in the gap (though +3 misses by under 0.01 eV).", "At a charge of 0, with three unpaired electrons and 89% of the atoms' spin on one Cr, it has 5 S at 2.27 to 2.44 Å, where Sb had 5 S at 2.46 to 2.84 Å, and lies 0.4 Å off the site. At a charge of −1, with four unpaired electrons and 92% of the atoms' spin on one Cr, it has 5 S at 2.48 to 2.54 Å, where Sb had 5 S at 2.46 to 2.84 Å, and lies 0.3 Å off the site.", "At a charge of −1 the defect can capture a hole from the valence-band top, which frees 1.37 eV. The atoms then move, by 3.3 amu^½ Å in mass-weighted distance, and give 0.52 eV to phonons, so the emission peaks at 0.85 eV. Of that relaxation, 0.14 eV is the correction for the cell's size, mostly for the ions' polarisation beyond it. The motion and its forces are only those within the cell. By the forces that set off that motion, the phonons' mean energy is 28 meV, and so the Huang–Rhys factor is 19. That makes the band 0.29 eV wide at half its height in the cold, and 0.41 eV at 300 K. The two states' parabolas cross 0.34 eV up, which is the classical barrier to capture without light. Any error in HSE06's gap passes into these energies. Stiff modes rule the phonons' mean energy, so the Huang–Rhys factor is a lower bound. This isn't the light of a transition within Cr's own d or f shells, which wasn't calculated. In our tests in GaN, this method's emission peaks were 0.15 to 0.9 eV too low.", "Where Cr has a partly filled d or f shell, its levels are less sure, since r²SCAN misplaces such a shell. Not every starting structure settled in the search for a distortion that traps an electron at a charge of +3, so a lower state at a charge of +2 may have been missed.", "The levels on the other site are only for information, and are from r²SCAN+rVV10's energies in the first supercell, counted from HSE06's valence-band top. On Sb1 it costs 0.33 eV more in mid-gap, and has (+3/0) at 0.06 eV; (0/−1) at 1.38 eV; (−1/−3) at 1.50 eV.", "At a charge of +2 and +1, where it isn't stable, the last carriers may be the band's own, which only so small a cell holds near the defect. Only the nearest neighbours are listed, so longer bonds may be left out. An element's sites are numbered in the order in which the structure lists them.", "The remaining notes are on the crystal's structure and ground state.", "The crystal's relaxation began in space group Pmn2_1 with 20 atoms in the primitive cell, and ended within 0.03 Å of the higher symmetry of space group Pnma.", "Only estimates put some other structures of this formula higher, so one may still be lower. They rest partly on a stored DFT result in ABINIT's r²SCAN, shifted by a fit to the scale of our DFT code's r²SCAN+rVV10, and partly on a structure that a learned potential relaxed, and DFT didn't."]}, "run_times": {"this_property": ["Our DFT code, r²SCAN single point, 2 runs (20 atoms): 13 s (20 k-points) and 20 s (90 k-points) on 4 vCPUs (AMD EPYC).", "Our DFT code, r²SCAN single point with band energies (20 atoms, 20 k-points, bands at 59 k-points): 11 s on 16 vCPUs (AMD EPYC).", "Our DFT code, r²SCAN single point with band energies, 5 runs (20 atoms): from 13 s (20 k-points, bands at 4 k-points) to 18 s (48 k-points, bands at 4 k-points) on 4 vCPUs (AMD EPYC), summing to 80 s.", "Our DFT code, HSE06 single point with band energies (20 atoms, 32 k-points, bands at 2 k-points): 1.9 min on 32 vCPUs (AMD EPYC).", "Our DFT code, r²SCAN DFPT Γ-point phonons, permittivity and Born charges with their ground state (20 atoms, 32 k-points, 32-point k-mesh for the density and further k-points of its own for the field's response): 2.4 min on 16 vCPUs (AMD EPYC).", "Our DFT code, r²SCAN DFPT Γ-point phonons with their ground state (20 atoms, 126 k-points): 2.1 min on 16 vCPUs (AMD EPYC).", "pydefect, finite-size charge corrections, 92 runs: 2 to 8 s each on 4 vCPUs, summing to 5.0 min.", "Its runs, timed or not, include those on the perfect crystal, and any on an element, but not those behind its hull of competing phases."]}}